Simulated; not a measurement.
{"step": "Mo(PhMe)2* → Mo(PhMe)* + PhMe*", "covered_by": "CO*, 16 in the cell, or 9.1 a nm²", "abbreviations": {"PhMe": "toluene, C7H8"}, "face": "Mo(110)", "about": "Part of a network of reactions for the thermal atomic layer deposition of Mo on itself. The slab was cut from the crystal at rev-vdW-DF2's lattice (a = 3.149 Å), and is 6.7 Å thick, with its lowest 50% of atoms held. In rev-vdW-DF2's tests of this slab with Cl, CO and an adatom, a finer k-mesh than the energies' moved an energy of adsorption by up to 0.03 eV (1.5%), a wider cell (where the site was the same) by 0.02 eV (0.8%), and more held layers by 0.02 eV (0.9%), where the percentages are of those energies' mean size. ", "method": "Plane-wave PAW DFT in our DFT code. rev-vdW-DF2 made the structures and vibrations, from starts that learned potentials proposed, and r²SCAN+rVV10, optB88-vdW and RPBE are single points on those structures. optB88-vdW is close kin to rev-vdW-DF2, so their agreement shows little. RPBE has no dispersion, so it binds large fragments too weakly, to the slab and to each other. A star marks what is adsorbed. Energies are electronic, with no zero-point energy unless they say so. PET-MAD ran with D3 dispersion. The slab is Mo100, with its lowest 50 atoms held, in a cell of 1.75 nm² by 30 Å, with a dipole correction. Its k-mesh is 2×2 shifted for structures and 3×3 for energies, which are extrapolated from a Gaussian smearing of 0.2 eV. Each energy had a search for lower electronic states. rev-vdW-DF2's also tested for a magnet, and the other methods have spin only where it found one. In a bond or a structure the slab's atoms are marked (s) and the layer's (l), and z is from the slab's highest atom under the layer alone. Atoms count as bonded within 1.22 times the sum of their covalent radii plus 0.1 Å, and hollows of different stacking aren't told apart. Wavenumbers are with the slab held still, so by the reduced mass the stretch of a bond to one of its atoms is too low, by up to about half where that atom is much the lighter. The layer is held still too, so the stretch of a heavy atom's bond to one of its light atoms can be several times too low. The layer's copies are spectators, and whatever the equation names is added to them. Every structure has that same count, which stay whole on the slab but are arranged anew, and its energy is taken against the layer alone, as its own search arranged it, which needn't be the lowest way. What is added can squeeze the spectators into the rest of a small cell, which can cost more than on a wide face at this coverage. Only a metal atom that is added, bare or in a complex, may bond to spectators, and not if one of its ligands is their like. Any other bond to one counts as another species, and so as another step. Whether such a layer would form, or last at a process's temperature, isn't tested here. Each reactant and product is at its lowest found, in a cell of its own with the whole layer. But Mo(PhMe)2* was sought by landing the free molecule, so a lower form may lie behind a barrier. A path may pass through such a form, and the values still count from the given one.", "the_layer_alone_in_rev-vdW-DF2": {"copies_by_their_bonds": {"C to 1 Mo": 5, "C to 3 Mo": 4, "C to 2 Mo": 3, "C to 2 Mo; O to 1 Mo": 2, "C to 3 Mo; O to 1 Mo": 1, "C to 4 Mo; O to 2 Mo": 1}}, "search": "The learned potential PET-MAD began 64 scans, and refined the lowest. DFT tried 4 of its lowest paths, and a lower one may exist. Moves between sites, of the spectators too, are taken to be faster than the step.", "known_errors": ["Against 15 barriers of small molecules on Ru, Rh, Ir and NiAl, derived from measurements (three are those of functionals that match molecular beams, one of them RPBE), the mean absolute error was 0.41 eV (46% of the mean size) in rev-vdW-DF2, 0.50 (55%) in r²SCAN+rVV10, 0.35 (39%) in optB88-vdW and 0.16 (18%) in RPBE. On average rev-vdW-DF2 put the 7 from the gas 0.56 eV (77%) too low, the 5 splittings on the surface 0.29 eV (31%) too low and the 3 recombinations 0.28 eV (22%) too high. In rev-vdW-DF2, 29 differences between them of over 0.2 eV (0.87 on average) were 58% off, and 86% had the right sign. So rev-vdW-DF2 missed our pass mark (0.2 eV and 25%, with differences under 50% off and 85% right in sign). RPBE met it. Trends between faces are barely tested. No measured case had a halogen, a precursor or a large ligand, or was on Mo or a silicide.", "In all 26 whole reactions that were checked against tabulated enthalpies (of metal halides, carbonyls and RuO₄), all four methods put the way from the gaseous precursor to the film too far uphill, by a mean 1.6 to 1.9 eV a molecule (47% to 57% of the mean size). Their spread doesn't show this error, and how it's shared among the steps is unknown.", "That check is of clean faces. Among spectators only two values were checked, water's binding among O on Ru and CO's barrier to burning among O on Rh (with 0.44 of a layer, against the measured 0.5), and the mean absolute error was 0.18 eV (20% of the mean size) in rev-vdW-DF2, 0.33 (37%) in r²SCAN+rVV10, 0.18 (21%) in optB88-vdW and 0.27 (30%) in RPBE. These are too few for a pass.", "A lower arrangement may exist. A fragment that is no step's reactant has seldom had such a start.", "It found one for 1 of the 2 that had none.", "In 14 random cases with no spin in the narrower cells, VASP's r²SCAN+rVV10 gave the saddles' heights over their two ends within 0.008 eV of this program's on average (1.0% of their mean size), and 0.04 eV at worst."], "outcome": "On the lowest proposed path DFT couldn't converge this step's saddle, so the barrier is only an estimate, which may be too high or too low. The top is no stationary point: DFT relaxed it with its reacting coordinates held where PET-MAD's path was highest, and with springs on any other bond within the adsorbate that was about to part. ", "in_rev-vdW-DF2": {"apart": {"Mo(PhMe)2*": "H to 1 Mo; C to 1 Mo (×3); C to 2 Mo (×2)"}, "at_the_top": {"bonds_to_the_slab_Å": {"C7–Mo(s)": [2.33], "C9–Mo(s)": [2.54, 2.56, 2.69], "C11–Mo(s)": [2.25], "C13–Mo(s)": [2.55], "C15–Mo(s)": [2.4]}, "own_bonds_Å": {"Mo1–C6": 2.25, "C2–C6": 1.49, "Mo1–C7": 2.27, "C6–C7": 1.45, "Mo1–C9": 2.36, "C7–C9": 1.49, "Mo1–C11": 2.17, "C9–C11": 1.48, "Mo1–C13": 2.33, "C11–C13": 1.46, "Mo1–C15": 2.31, "C6–C15": 1.45, "C13–C15": 1.47, "Mo1–C21": 2.31, "C17–C21": 1.5, "Mo1–C22": 2.29, "C21–C22": 1.43, "Mo1–C24": 2.3, "C22–C24": 1.42, "Mo1–C26": 2.29, "C24–C26": 1.42, "Mo1–C28": 2.29, "C26–C28": 1.43, "Mo1–C30": 2.29, "C21–C30": 1.43, "C28–C30": 1.42}, "bader_charge_e": 0.08, "bader_charges_e": {"Mo1": 1.16, "C2": 0.03, "C6": -0.14, "C7": -0.3, "C9": -0.31, "C11": -0.34, "C13": -0.25, "C15": -0.29, "C17": 0.04, "C21": -0.09, "C22": -0.12, "C24": -0.1, "C26": -0.11, "C28": -0.11, "C30": -0.12}, "work_function_eV": {"the_layer_alone": 6.41, "with_it": 4.87}, "to_the_nearest_spectators_Å": ["H16–O(l) 2.03", "H10–O(l) 2.27", "H4–O(l) 2.30"]}}, "notes": ["The clean face's top is no saddle.", "The two faces' tops are bound in unlike ways, so their difference includes a change of path.", "In RPBE the reactant lies above the free molecule at this structure, so barriers and rates from that state mean little there."], "doubts": ["The barrier to getting through the layer from the gas has no estimate here, and may be what limits this step."], "notes_on_the_results": {"doubts": ["Another path has a saddle in rev-vdW-DF2, at +1.02 eV from this top."]}, "run_times": ["a search for a fragment's layers with the learned potential PET-MAD (166 atoms): 9,360 s on 16 vCPUs (AMD EPYC).", "anneals by molecular dynamics, and relaxations with a learned potential, and not DFT (132 atoms): 78 s on one shared H100.", "relaxations with a learned potential, and not DFT (132 atoms): 2 s on one shared H100.", "rev-vdW-DF2 relaxation of a slab in our DFT code, 4 runs (132 atoms): 332 to 587 s each on 16 vCPUs (AMD EPYC, Intel Xeon).", "rev-vdW-DF2 single point on a slab in our DFT code, with a search for lower electronic states, 2 runs (132 atoms): 73 to 453 s each on 16 vCPUs (AMD EPYC).", "a search for a fragment's poses with the learned potential PET-MAD (131 atoms): 1,387 s on 16 vCPUs (AMD EPYC).", "a search for a step's saddles with the learned potential PET-MAD, 2 runs (131 to 163 atoms): 6,162 to 8,098 s each on 16 vCPUs (AMD EPYC, Intel Xeon).", "a search for a fragment's poses among spectators with the learned potential PET-MAD (163 atoms): 1,372 s on 16 vCPUs (Intel Xeon).", "rev-vdW-DF2 search for a saddle and its ends in our DFT code, with the learned potential PET-MAD choosing the steps (163 atoms): 37,284 s on 16 vCPUs (Intel Xeon).", "a run of our DFT code that needed more memory, 5 runs (132 to 163 atoms): 418 to 2,649 s each on 16 vCPUs (AMD EPYC, Intel Xeon).", "rev-vdW-DF2 single point on a slab in our DFT code, with a search for lower electronic states, 2 runs (132 to 163 atoms): 299 to 1,149 s each on 32 vCPUs (AMD EPYC, Intel Xeon).", "r²SCAN+rVV10 single point on a slab in our DFT code, with a search for lower electronic states, 2 runs (132 to 163 atoms): 376 to 604 s each on 16 vCPUs (AMD EPYC, Intel Xeon).", "optB88-vdW single point on a slab in our DFT code, with a search for lower electronic states, 2 runs (132 to 163 atoms): 128 to 368 s each on 16 vCPUs (AMD EPYC, Intel Xeon).", "RPBE single point on a slab in our DFT code, with a search for lower electronic states, 2 runs (132 to 163 atoms): 118 to 219 s each on 16 vCPUs (AMD EPYC, Intel Xeon).", "rev-vdW-DF2 force constants of an adsorbate by finite differences in our DFT code, 2 runs (163 atoms): 3,855 to 4,000 s each on 16 vCPUs (AMD EPYC, Intel Xeon).", "rev-vdW-DF2 force constants of an adsorbate by finite differences in our DFT code, 4 runs (163 atoms): 1,699 to 2,940 s each on 32 vCPUs (AMD EPYC, Intel Xeon)."]}